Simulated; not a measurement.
{"material": "amorphous Sn₀.₉Zr₀.₁O₂ on monolayer MoSe₂", "family": "amorphous insulators on monolayer channels", "design": {"channel": "MoSe2", "host": "Sn", "guest": "Zr", "share": 0.1, "nitrogen": 0}, "what": "one periodic stack of amorphous Sn₀.₉Zr₀.₁O₂ and monolayer MoSe₂, with two interfaces", "formula": "Mo12Sn39Zr4H8O90Se24", "method": "A stack is periodic, with one perfect trigonal prismatic sheet of 12 formula units between the two faces of a film of the insulator. The film was melted and quenched alone by the learned potential PET-MAD, with every mass set to 25 u, and four hydrogens on each face, which extra anions balance (two H₂O in an oxide). Restraints kept it within 21 Å, the anions apart, and each hydrogen on an anion near its face. That potential, with D3's dispersion, laid the sheet on the film and set the stack's height. Then r²SCAN+rVV10 relaxed its atoms for up to about eight steps at Γ, and r²SCAN at one other k-point lined up the sheet and the film's middle by the potentials at their atoms. The insulator's edges are medians over 6 cells of the glass alone, which PET-MAD quenched and r²SCAN relaxed. They are from PBE0 with 1/ε∞ of exact exchange, in one snapshot of PET-MAD's zero-point and 300 K vibrations. The sheet is cut from the 2H crystal, as r²SCAN+rVV10 relaxes that. Its edges are the free sheet's in HSE06, each moved as spin–orbit coupling moves r²SCAN's. The code is our DFT code, but for the crystal, the spin–orbit shifts and the glass's ε∞, which are VASP's.", "check_against_measurements": {"summary": "This method failed its check, against 20 barriers for holes by photoemission on MoS₂ and WS₂ of one or more layers. A change of insulator was 1.31 eV off (root mean square), where 0.5 was allowed and predicting no change gives 1.28. The values were 1.0 eV off, and the worst, one each of TiO₂ and ZnO, 2.5 eV. Three changes of channel on silica were 0.95 eV off, against 0.57. Six conduction edges by internal photoemission were from 0.4 eV too low to 1.4 eV too high. These figures are from before hydrogen was tethered to the anions in the melt. The channel's gap, which the barrier for electrons subtracts, is unchecked, as are the density, the permittivity and the bonds.", "properties": {}}, "caveats": ["The barriers rest on the dipoles of the film's faces, which the potential and the assumed amount of hydrogen set, and the standard errors leave that out. The potential feels no long-range field, and nothing keeps a film unpolarised. So a stack's barriers are for the film's middle, between faces whose own can differ by 2 eV. An insulator that is grown on a sheet may meet it quite differently, and its screening of the sheet's gap isn't included.", "A stack has a gap if r²SCAN gives it over 0.3 eV at its one k-point. The others are averaged in, and the mean is unsound if they are the majority.", "By our own rule, a cell is partly crystallised if its cations' strongest Bragg peak is over half a perfect crystal's. Glassy ones have 0.15 to 0.4 of it, and some lie between.", "The hybrid's gaps of these glasses can miss those of real films by about 2 eV either way. Silica's is 9.9 eV against a measured 8.9 (Afanas'ev and Stesmans, 2000).", "The quick quench leaves defects in some films, such as molecules of water, or silicon with under four anions."], "this_stack": {"electron_barrier_ev": -1.657, "hole_barrier_ev": 3.343, "r2scan_gap_at_one_k_point_ev": 0.126}, "mean_of_all_stacks": {"electron_barrier_ev": -1.547, "hole_barrier_ev": 3.233, "percent_with_a_gap": 62.5}, "partly_crystallised": false, "strongest_bragg_peak_of_the_cations": 0.253, "closest_pair_across_without_hydrogen": {"atoms": "Se–O", "angstrom": 3.07}, "hydrogens_on_no_anion": 0, "quench_ps": 15.0, "structure_from_learned_potential": {"lattice_angstrom": [[11.46, 0.0, 0.0], [-5.73, 9.924, 0.0], [0.0, 0.0, 27.409]], "sites_fractional": [["Mo", 0.1598, 0.6514, 0.0587], ["Se", 0.8266, 0.3174, 0.9981], ["Se", 0.8259, 0.3193, 0.1185], ["Mo", 0.3263, 0.9844, 0.0591], ["Se", 0.994, 0.651, 0.9977], ["Se", 0.9926, 0.6517, 0.1186], ["Mo", 0.1587, 0.1508, 0.0597], ["Se", 0.8251, 0.8172, 0.9981], ["Se", 0.8271, 0.8179, 0.1191], ["Mo", 0.3264, 0.4846, 0.0601], ["Se", 0.9936, 0.1516, 0.9986], ["Se", 0.9914, 0.1509, 0.12], ["Mo", 0.4919, 0.8165, 0.0586], ["Se", 0.1604, 0.4838, 0.9988], ["Se", 0.1586, 0.4849, 0.1198], ["Mo", 0.4943, 0.3183, 0.0604], ["Se", 0.1604, 0.9861, 0.9985], ["Se", 0.1571, 0.982, 0.1181], ["Mo", 0.6597, 0.6507, 0.0591], ["Se", 0.3276, 0.3181, 0.001], ["Se", 0.3261, 0.3171, 0.1206], ["Mo", 0.8267, 0.9841, 0.0588], ["Se", 0.4921, 0.6493, 0.9988], ["Se", 0.4939, 0.6519, 0.1198], ["Mo", 0.6597, 0.1511, 0.0588], ["Se", 0.3261, 0.8181, 0.9983], ["Se", 0.3261, 0.818, 0.1193], ["Mo", 0.8267, 0.4854, 0.0582], ["Se", 0.4932, 0.1525, 0.9989], ["Se", 0.4934, 0.1502, 0.12], ["Mo", 0.992, 0.8169, 0.0579], ["Se", 0.6581, 0.4834, 0.9987], ["Se", 0.6619, 0.4858, 0.1196], ["Mo", 0.9927, 0.3178, 0.0591], ["Se", 0.6599, 0.9843, 0.9984], ["Se", 0.6586, 0.9822, 0.1181], ["O", 0.8143, 0.854, 0.7199], ["O", 0.3293, 0.3365, 0.8929], ["O", 0.8236, 0.4284, 0.7281], ["O", 0.5501, 0.2448, 0.6957], ["O", 0.2375, 0.8543, 0.5829], ["Sn", 0.1555, 0.2935, 0.7308], ["O", 0.3074, 0.0047, 0.7014], ["O", 0.5275, 0.8368, 0.5602], ["O", 0.3752, 0.4968, 0.81], ["O", 0.2823, 0.1098, 0.3184], ["Sn", 0.3438, 0.8765, 0.4497], ["Sn", 0.493, 0.0161, 0.7113], ["Sn", 0.2112, 0.7446, 0.3341], ["Sn", 0.9886, 0.0441, 0.5909], ["Sn", 0.7046, 0.2958, 0.7803], ["O", 0.9942, 0.6124, 0.5705], ["O", 0.1568, 0.7782, 0.4764], ["Sn", 0.8585, 0.1841, 0.4984], ["O", 0.3818, 0.368, 0.6495], ["O", 0.5025, 0.6819, 0.3675], ["O", 0.8773, 0.7425, 0.5125], ["O", 0.1421, 0.6338, 0.773], ["Sn", 0.0179, 0.9766, 0.7185], ["O", 0.4254, 0.0263, 0.5044], ["O", 0.1047, 0.4644, 0.6198], ["O", 0.1646, 0.3949, 0.3668], ["Zr", 0.4141, 0.5583, 0.6678], ["Sn", 0.2095, 0.3786, 0.8545], ["Sn", 0.6956, 0.1732, 0.3883], ["O", 0.0337, 0.1119, 0.7679], ["Sn", 0.5892, 0.8251, 0.4187], ["Zr", 0.4485, 0.3864, 0.5785], ["Zr", 0.1738, 0.0295, 0.3773], ["O", 0.4889, 0.6696, 0.7337], ["O", 0.1044, 0.3535, 0.7926], ["O", 0.7348, 0.8876, 0.3655], ["O", 0.7094, 0.7865, 0.4631], ["O", 0.0888, 0.8355, 0.3407], ["O", 0.0504, 0.3125, 0.4779], ["Sn", 0.9219, 0.1717, 0.8139], ["Sn", 0.6946, 0.4402, 0.6751], ["O", 0.3407, 0.2992, 0.7454], ["Sn", 0.3494, 0.5168, 0.3359], ["Sn", 0.1963, 0.6656, 0.6075], ["O", 0.8831, 0.4257, 0.2804], ["O", 0.8343, 0.2826, 0.8224], ["O", 0.1514, 0.1482, 0.6823], ["O", 0.6961, 0.0886, 0.3229], ["O", 0.6246, 0.2028, 0.5583], ["Sn", 0.3545, 0.1972, 0.6822], ["Sn", 0.5676, 0.2331, 0.4925], ["O", 0.8351, 0.6299, 0.6572], ["O", 0.4153, 0.3946, 0.3663], ["Sn", 0.5811, 0.8694, 0.6295], ["O", 0.5049, 0.3989, 0.2175], ["O", 0.5783, 0.1022, 0.773], ["O", 0.5628, 0.9874, 0.4164], ["Sn", 0.9276, 0.6973, 0.3791], ["O", 0.9053, 0.2782, 0.383], ["O", 0.7838, 0.8838, 0.2727], ["Sn", 0.9058, 0.9218, 0.4784], ["O", 0.6331, 0.4284, 0.6031], ["O", 0.0333, 0.2174, 0.8752], ["O", 0.7258, 0.2189, 0.4615], ["O", 0.4218, 0.2786, 0.5152], ["Sn", 0.855, 0.0443, 0.3169], ["Sn", 0.8061, 0.4192, 0.5701], ["O", 0.867, 0.0319, 0.5322], ["O", 0.302, 0.0, 0.4112], ["Sn", 0.7514, 0.2348, 0.2691], ["O", 0.7488, 0.1411, 0.2081], ["Sn", 0.3741, 0.3458, 0.4524], ["O", 0.673, 0.3128, 0.3537], ["O", 0.4965, 0.7972, 0.811], ["O", 0.5125, 0.0049, 0.6356], ["O", 0.314, 0.4441, 0.5002], ["Sn", 0.0696, 0.791, 0.5351], ["Sn", 0.3784, 0.0596, 0.2724], ["O", 0.6154, 0.3925, 0.8048], ["O", 0.3698, 0.1652, 0.607], ["O", 0.1245, 0.2336, 0.5792], ["O", 0.198, 0.1909, 0.4293], ["O", 0.5625, 0.1963, 0.2558], ["O", 0.2513, 0.4945, 0.714], ["O", 0.3722, 0.7129, 0.6429], ["O", 0.5861, 0.5166, 0.7066], ["O", 0.572, 0.581, 0.538], ["O", 0.3606, 0.8277, 0.7382], ["O", 0.6209, 0.9359, 0.702], ["O", 0.77, 0.987, 0.807], ["O", 0.0961, 0.6504, 0.6729], ["Sn", 0.6542, 0.8382, 0.7625], ["O", 0.0594, 0.9685, 0.535], ["Sn", 0.0153, 0.4181, 0.3265], ["O", 0.8803, 0.0708, 0.4417], ["O", 0.7185, 0.4361, 0.5091], ["O", 0.0501, 0.8449, 0.7513], ["O", 0.2307, 0.5682, 0.857], ["Sn", 0.4346, 0.6497, 0.531], ["Sn", 0.4268, 0.0409, 0.579], ["O", 0.4891, 0.5838, 0.2816], ["Sn", 0.7924, 0.7713, 0.6528], ["Sn", 0.5151, 0.4728, 0.775], ["O", 0.5495, 0.5201, 0.4388], ["O", 0.9391, 0.2299, 0.2858], ["Sn", 0.1392, 0.3992, 0.549], ["Sn", 0.6139, 0.4391, 0.3809], ["O", 0.8205, 0.3812, 0.6391], ["Sn", 0.0496, 0.2324, 0.4097], ["O", 0.0244, 0.5912, 0.3593], ["O", 0.7402, 0.6226, 0.3402], ["O", 0.9821, 0.2785, 0.7044], ["O", 0.7941, 0.9388, 0.6212], ["O", 0.3132, 0.7588, 0.3921], ["Sn", 0.1721, 0.785, 0.7291], ["Sn", 0.9853, 0.4405, 0.6818], ["Sn", 0.7033, 0.6, 0.4858], ["O", 0.9153, 0.3272, 0.5495], ["O", 0.6603, 0.6727, 0.7979], ["O", 0.2329, 0.6053, 0.5405], ["O", 0.3652, 0.5121, 0.5898], ["Sn", 0.6542, 0.7305, 0.3144], ["O", 0.5988, 0.7006, 0.6393], ["O", 0.9972, 0.9151, 0.6427], ["O", 0.3384, 0.8751, 0.2863], ["O", 0.9856, 0.8749, 0.4194], ["O", 0.442, 0.7579, 0.4694], ["O", 0.2126, 0.5741, 0.3055], ["O", 0.7922, 0.5609, 0.4242], ["O", 0.0226, 0.0955, 0.3558], ["Zr", 0.3174, 0.635, 0.7774], ["O", 0.5101, 0.2762, 0.4292], ["O", 0.2851, 0.0474, 0.2104], ["H", 0.5021, 0.4593, 0.2418], ["H", 0.5358, 0.3439, 0.2338], ["H", 0.205, 0.0508, 0.2182], ["H", 0.6574, 0.1023, 0.1965], ["H", 0.5076, 0.8804, 0.8237], ["H", 0.1434, 0.5615, 0.8537], ["H", 0.7489, 0.6838, 0.8015], ["H", 0.2722, 0.251, 0.9085]]}, "structure_after_r2scan": {"lattice_angstrom": [[11.46, 0.0, 0.0], [-5.73, 9.924, 0.0], [0.0, 0.0, 27.409]], "sites_fractional": [["Mo", 0.088, 0.5827, 0.0576], ["Se", 0.7553, 0.2497, 0.9962], ["Se", 0.7547, 0.2515, 0.1172], ["Mo", 0.2548, 0.9166, 0.058], ["Se", 0.9221, 0.5837, 0.9965], ["Se", 0.9205, 0.5821, 0.1179], ["Mo", 0.0859, 0.0808, 0.0584], ["Se", 0.7542, 0.7495, 0.997], ["Se", 0.7544, 0.7491, 0.1183], ["Mo", 0.2544, 0.4165, 0.0581], ["Se", 0.9212, 0.0821, 0.9969], ["Se", 0.9204, 0.0829, 0.1189], ["Mo", 0.4206, 0.7488, 0.0578], ["Se", 0.0885, 0.416, 0.9969], ["Se", 0.087, 0.4158, 0.1185], ["Mo", 0.4218, 0.2492, 0.0581], ["Se", 0.0878, 0.9162, 0.9973], ["Se", 0.0871, 0.9146, 0.1188], ["Mo", 0.5874, 0.5823, 0.0576], ["Se", 0.2524, 0.2472, 0.9988], ["Se", 0.2543, 0.2489, 0.1187], ["Mo", 0.755, 0.9165, 0.0578], ["Se", 0.4204, 0.5823, 0.9971], ["Se", 0.4214, 0.5827, 0.1187], ["Mo", 0.5885, 0.0832, 0.057], ["Se", 0.2547, 0.75, 0.9972], ["Se", 0.2541, 0.7493, 0.1186], ["Mo", 0.7544, 0.417, 0.0566], ["Se", 0.4209, 0.083, 0.9969], ["Se", 0.4235, 0.0829, 0.1182], ["Mo", 0.921, 0.7492, 0.0575], ["Se", 0.5862, 0.4158, 0.9965], ["Se", 0.5892, 0.4165, 0.1181], ["Mo", 0.9212, 0.2491, 0.0574], ["Se", 0.5878, 0.9152, 0.9969], ["Se", 0.5877, 0.9165, 0.118], ["O", 0.8365, 0.8738, 0.7196], ["O", 0.3622, 0.3685, 0.8941], ["O", 0.8464, 0.4475, 0.7282], ["O", 0.5724, 0.2644, 0.6949], ["O", 0.2558, 0.873, 0.5836], ["Sn", 0.1782, 0.3137, 0.7315], ["O", 0.33, 0.0261, 0.7019], ["O", 0.5493, 0.854, 0.5601], ["O", 0.3986, 0.5171, 0.8101], ["O", 0.3133, 0.13, 0.3237], ["Sn", 0.3585, 0.8914, 0.4502], ["Sn", 0.515, 0.0362, 0.7112], ["Sn", 0.2238, 0.7598, 0.3324], ["Sn", 0.0078, 0.0639, 0.5904], ["Sn", 0.7284, 0.3162, 0.7807], ["O", 0.0117, 0.6304, 0.5711], ["O", 0.1728, 0.7918, 0.4782], ["Sn", 0.875, 0.2016, 0.4982], ["O", 0.4024, 0.3879, 0.6497], ["O", 0.5159, 0.7001, 0.3674], ["O", 0.8935, 0.7613, 0.514], ["O", 0.1667, 0.6578, 0.7753], ["Sn", 0.0395, 0.9972, 0.7183], ["O", 0.4447, 0.0426, 0.5053], ["O", 0.1247, 0.4826, 0.6196], ["O", 0.1798, 0.4133, 0.3671], ["Zr", 0.4349, 0.5784, 0.668], ["Sn", 0.2356, 0.3997, 0.8563], ["Sn", 0.7116, 0.1907, 0.3875], ["O", 0.0556, 0.1309, 0.7681], ["Sn", 0.6066, 0.8437, 0.4185], ["Zr", 0.4687, 0.4053, 0.5788], ["Zr", 0.192, 0.048, 0.3787], ["O", 0.5116, 0.6887, 0.7344], ["O", 0.1303, 0.3733, 0.7938], ["O", 0.7523, 0.9044, 0.3656], ["O", 0.726, 0.8041, 0.463], ["O", 0.1052, 0.8541, 0.3417], ["O", 0.0666, 0.3301, 0.4776], ["Sn", 0.9473, 0.1915, 0.8149], ["Sn", 0.7174, 0.4603, 0.6755], ["O", 0.3635, 0.3207, 0.7457], ["Sn", 0.3638, 0.5331, 0.3362], ["Sn", 0.2164, 0.6847, 0.608], ["O", 0.8919, 0.4308, 0.2776], ["O", 0.8589, 0.3022, 0.8217], ["O", 0.1735, 0.1685, 0.6828], ["O", 0.7141, 0.1042, 0.323], ["O", 0.6428, 0.2213, 0.5587], ["Sn", 0.3767, 0.2181, 0.6829], ["Sn", 0.584, 0.2494, 0.4926], ["O", 0.8571, 0.6503, 0.657], ["O", 0.4293, 0.4118, 0.3675], ["Sn", 0.602, 0.8886, 0.6294], ["O", 0.4448, 0.3547, 0.2307], ["O", 0.6007, 0.1234, 0.7726], ["O", 0.5777, 0.0038, 0.4154], ["Sn", 0.9425, 0.7143, 0.3786], ["O", 0.9207, 0.2958, 0.3829], ["O", 0.8031, 0.8977, 0.2734], ["Sn", 0.9224, 0.9397, 0.4783], ["O", 0.6542, 0.4487, 0.6035], ["O", 0.0591, 0.2376, 0.8756], ["O", 0.7407, 0.2333, 0.4613], ["O", 0.439, 0.2964, 0.5155], ["Sn", 0.874, 0.0605, 0.316], ["Sn", 0.8237, 0.4375, 0.57], ["O", 0.8848, 0.0502, 0.5323], ["O", 0.3156, 0.018, 0.4158], ["Sn", 0.7626, 0.2393, 0.2657], ["O", 0.7673, 0.1202, 0.2147], ["Sn", 0.3904, 0.3629, 0.4527], ["O", 0.689, 0.3311, 0.3539], ["O", 0.5194, 0.8177, 0.8112], ["O", 0.5318, 0.0226, 0.6355], ["O", 0.3301, 0.4632, 0.4995], ["Sn", 0.0863, 0.8092, 0.5361], ["Sn", 0.3869, 0.0756, 0.2704], ["O", 0.6375, 0.4118, 0.8039], ["O", 0.3898, 0.1851, 0.6075], ["O", 0.1415, 0.2537, 0.5789], ["O", 0.2132, 0.2085, 0.4304], ["O", 0.5755, 0.2024, 0.2528], ["O", 0.2726, 0.5145, 0.7145], ["O", 0.3929, 0.7324, 0.643], ["O", 0.609, 0.5359, 0.7068], ["O", 0.5899, 0.5979, 0.5378], ["O", 0.3832, 0.8479, 0.7377], ["O", 0.6429, 0.9562, 0.7021], ["O", 0.7931, 0.0082, 0.8069], ["O", 0.1182, 0.6684, 0.674], ["Sn", 0.677, 0.8591, 0.7625], ["O", 0.0787, 0.9881, 0.5354], ["Sn", 0.0278, 0.4316, 0.3247], ["O", 0.8962, 0.0882, 0.4416], ["O", 0.7357, 0.4533, 0.5088], ["O", 0.0729, 0.8659, 0.7505], ["O", 0.2556, 0.5882, 0.8577], ["Sn", 0.453, 0.6672, 0.5308], ["Sn", 0.4451, 0.0598, 0.5794], ["O", 0.505, 0.5978, 0.2825], ["Sn", 0.8143, 0.7916, 0.6524], ["Sn", 0.5389, 0.4957, 0.775], ["O", 0.5666, 0.5373, 0.4393], ["O", 0.9613, 0.2471, 0.2863], ["Sn", 0.1558, 0.4183, 0.5479], ["Sn", 0.6286, 0.4553, 0.381], ["O", 0.8414, 0.3996, 0.6389], ["Sn", 0.0658, 0.2506, 0.4094], ["O", 0.0343, 0.605, 0.3557], ["O", 0.7556, 0.6399, 0.3404], ["O", 0.0041, 0.2975, 0.705], ["O", 0.8146, 0.9602, 0.6214], ["O", 0.3232, 0.7759, 0.3913], ["Sn", 0.1945, 0.8046, 0.7298], ["Sn", 0.0065, 0.4581, 0.6812], ["Sn", 0.7217, 0.6181, 0.4858], ["O", 0.9329, 0.3463, 0.5488], ["O", 0.6848, 0.6941, 0.7978], ["O", 0.2526, 0.6245, 0.541], ["O", 0.387, 0.5317, 0.5903], ["Sn", 0.6694, 0.7474, 0.3146], ["O", 0.6203, 0.7209, 0.64], ["O", 0.0183, 0.9361, 0.6423], ["O", 0.3464, 0.8904, 0.284], ["O", 0.0007, 0.8906, 0.42], ["O", 0.4584, 0.7755, 0.4691], ["O", 0.2261, 0.5889, 0.3043], ["O", 0.8095, 0.5783, 0.4243], ["O", 0.04, 0.1123, 0.3563], ["Zr", 0.3397, 0.6545, 0.7786], ["O", 0.5259, 0.2927, 0.4294], ["O", 0.2754, 0.0612, 0.2139], ["H", 0.4763, 0.4447, 0.2436], ["H", 0.521, 0.3407, 0.2334], ["H", 0.2823, 0.1486, 0.2106], ["H", 0.6766, 0.0587, 0.2038], ["H", 0.5314, 0.8993, 0.8261], ["H", 0.1689, 0.5837, 0.8572], ["H", 0.7735, 0.7057, 0.8026], ["H", 0.3118, 0.287, 0.9131]]}, "definitions": "The barrier for holes is the channel's valence edge less the insulator's, and that for electrons is the insulator's conduction edge less the channel's. By our own rule, the glass's valence edge passes over one filled level for every 20 anions, which in oxides usually puts it 0.2 to 0.7 eV under the highest, and with nitrogen can put it further. Its conduction edge passes over up to as many empty levels that are spread over fewer than ten atoms.", "run_times": ["r²SCAN and HSE06 on the channel in our DFT code, 2 runs (3 to 12 atoms): 10 to 58 s each on 16 vCPUs (AMD EPYC).", "melt, quench and vibrations of the glass with PET-MAD, 6 runs (111 atoms): 1,731 to 2,697 s each on 4 vCPUs (AMD EPYC).", "r²SCAN relaxation of the glass in our DFT code, 6 runs (111 atoms): 116 to 517 s each on 16 vCPUs (AMD EPYC, Intel Xeon).", "levels of the glass in our DFT code, once with HSE06 and twice with dielectric-dependent PBE0, 6 runs (111 atoms): 345 to 764 s each on 16 vCPUs (AMD EPYC, Intel Xeon).", "melt and quench of the film with PET-MAD, 16 runs (141 atoms): 1,997 to 3,163 s each on 4 vCPUs (AMD EPYC).", "relaxation of the sheet on the film with PET-MAD and D3, 16 runs (177 atoms): 268 to 805 s each on 4 vCPUs (AMD EPYC, Intel Xeon).", "r²SCAN+rVV10 relaxation of the stack in our DFT code, 16 runs (177 atoms): 80 to 367 s each on 16 vCPUs (AMD EPYC, Intel Xeon)."]}